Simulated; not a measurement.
{"property": "capture of carriers at a defect's level", "host": "β-Ga₂O₃", "formula": "Ga2O3", "space_group": "C2/m", "defect": "Tc on a site of Ga", "symbol": "Tc_Ga", "level": "(+2/+1)", "lies_on": "site 2 of Ga's 2 kinds (6 O at a mean 2.00 Å in the crystal)", "series": ["Capture at the levels of Tc_Ga in β-Ga₂O₃", "Capture at the (+2/+1) level of Tc_Ga in β-Ga₂O₃, alone and with a neighbouring defect", "Capture at the (+2/+1) level of defects on a site of Ga in β-Ga₂O₃", "Capture at the (+2/+1) level of Tc on a cation's site, in several hosts"], "method": "Every value is calculated by DFT, and not measured, in our plane-wave PAW DFT code. Each is under its method's name: the screened hybrid HSE06; DD-r²SCAN, which is r²SCAN with a share of 1/ε∞ = 0.265 of unscreened exact exchange; the middle-range hybrid HISS; or plain r²SCAN, whose gap is too narrow. The cell has 170 sites, on r²SCAN's lattice, with one mean-value k-point and smooth cutoffs centred on 510 eV (HSE06 and HISS) and 540 eV (DD-r²SCAN and r²SCAN). Each charge's start came from a search of many sites, shapes and spins in r²SCAN and HSE06. HSE06 relaxed those starts. To find two states that a downhill path joins, one charge's structure is then given the other charge and relaxed. Each method relaxed both states at those spins, and followed each along the line through the minima, with closed shells kept unpolarised. Lower electronic states were searched for at both minima's structures, and not at the other points. The points take a looser SCF tolerance than the default, which moved a test's energy by under 0.2 meV. Where the carrier leaves its orbital on the defect, the difference of the two curves is extended as a straight line. Levels have Kumagai and Oba's correction (Phys. Rev. B 89, 195205), and count from that method's own band edges. The ions beyond the cell are added, as a second vibration that a point charge displaces, to the relaxation energies, Huang–Rhys factors, light, barriers and cross-sections. Cross-sections follow Alkauskas, Yan and Van de Walle (Phys. Rev. B 90, 075202), on each method's anharmonic curves. All take HSE06's electron–phonon coupling with the bands within 26 meV of the edge, uncorrected for the cell's charge, and a point charge's Sommerfeld factor at HSE06's harmonic mean mass. That analysis is by our own code. There is no spin–orbit coupling, dispersion term, vibrational entropy or narrowing of the gap by vibrations.", "lab_check": {"result": "This kind missed most of the marks that were set before it was compared with measurements. Only its levels passed. The figures are HSE06's, mostly for Si, Ge and GaN, and no gate oxide or silicon nitride was checked.", "levels": "Passed in HSE06 and DD-r²SCAN, and missed in the other two. 55 of 57 were found, and missed by 0.13 eV on average (10% of the gap), and by up to 0.67. DD-r²SCAN's missed by 0.13, HISS's by 0.18 and r²SCAN's by 0.28. Differences within a host missed by 0.14 eV, which is 90% of their mean size, though those over 0.2 eV had the right sign in 93% of pairs. The only three in oxides (Ga₂O₃ and ZnO) were all about 0.4 eV too shallow (34 to 71% of their depth). HSE06's gaps of GaN and AlN are 8% too narrow, and the other hybrids' 5 to 16% too wide. Oxides' gaps may be further off.", "relaxation_energies": "Missed. 20 were too large by 0.17 eV on average (53% of the measured mean), as an offset and not a factor, and the other hybrids' were larger still. In GaN about 0.07 eV of that comes from how the measured ones are defined. Changes within a host were good to 28%, and those over 0.1 eV had the right sign in 96% of pairs. Ten phonon energies were 37% too low, largely as they leave out the ions beyond the cell.", "light": "Missed. All 16 energies were too low, by 0.45 eV on average (17%; DD-r²SCAN's missed by 12% and HISS's by 11%) and by up to 1.3 in ZnO, though changes over 0.2 eV within a host all had the right sign. Ten widths in GaN were within 11% on average, but their order was unreliable.", "cross_sections": "Missed badly. 30 of 44 got a value. The 16 that release under three times their relaxation energy were off by a median factor of 10, and by up to 10⁵. The other 14 were off by a median factor of about 6,000, and by up to 10¹⁰ or more, nearly all too low, as were all 7 at attractive centres.", "barriers": "Missed. The cross-sections' own had a value for only 11, which missed by 0.02 eV on average, or as much as their size. Of the 16 classical barriers on the curves, 8 were under 0.1 eV, and the rest were 0.12 to 2.3 eV. So a high barrier or a small cross-section here doesn't show that the real capture is slow."}, "known_error": "A random sample, of 69 levels of 25 defects, was repeated in HSE06 in a cell about twice as large, at one k-point. In gaps over 2 eV the levels moved by 0.3% of the gap on average, the relaxation energies by 1.5% of their mean and the barriers by 5% of theirs. In narrower gaps those were 1.3%, 7% and 27%, the last mostly in a few cases. Cross-sections typically moved under twofold, but at worst by over 10⁵ (in Ge). By the later, fuller set of those repeats, about one in nine distances between the minima, and one in seven Huang–Rhys factors, moved by 10% or more. Searching 26 crossings in all coordinates changed their barriers by about 20% of their mean, and lowered 5 by over 0.1 eV. In a small cell, VASP's HSE06 repeated 172 sums of the two relaxation energies to 0.3% of their mean in the wider gaps, and to 0.5% in the narrower. In one more it ended in another electronic state, and was 55% higher. A barrier that rests on an extended curve is rough. Searching 47 defects again, with three times the random moves, found a state that was over 0.1 eV lower at 5 of their 154 stable charges (3%), all in oxides.", "definitions": "Q is the mass-weighted distance along the straight line from the higher charge's minimum (x = 0) to the lower's (x = 1). A charge's relaxation energy is its energy at the other's structure above its own minimum. Its phonon energy is from the cell's curvature along Q about that minimum, and its Huang–Rhys factor counts the phonons in its relaxation. A barrier on the curves is the least classical energy at which the two states meet, with the carrier at its band's edge. Tunnelling or a crossing off the line can make a real activation energy far lower, and a repulsive centre's field adds to it. Marcus's is (released − λ)²/4λ, for the mean relaxation energy λ, where the two are within twofold. A capture is inverted if it releases more than the final charge's relaxation energy. Light's energies are vertical ones, between the level and that band's edge. They're given where they lie in the gap and both charges keep the carrier on the defect, and don't show that it glows. A width is at half height, for a Gaussian. It takes one vibration along the line for all those in the cell, and so is narrower than they would give wherever soft and stiff ones both take part. A cross-section is for direct capture by many phonons alone, into one final structure, and is the coefficient over √(3kT/m), with the density-of-states mass. It leaves out capture through excited or hydrogen-like states, other vibrations, Auger capture and light, so a real one can be far larger. The carrier is taken to be in its band, though many oxides trap holes by themselves. A host's atom between the sites, with an empty site beside it, has sometimes just swung aside by about 1 Å, with its bonds whole. A small v is a vacancy.", "notes_with_values_in_HSE06_unless_they_name_another_method": ["In this host HSE06 traps a hole with no defect, about 0.24 eV from its band's edge. So a defect binds one only by as much as its level is deeper than that.", "Some of these results are doubtful; see the notes after them."], "band_gap_eV": {"HSE06": 4.21, "DD-r²SCAN": 5.54, "HISS": 5.39, "r²SCAN": 3.02}, "level_above_valence_band_eV": {"HSE06": 0.86, "DD-r²SCAN": 1.22, "HISS": 1.09, "r²SCAN": 0.31}, "distance_between_the_minima_u½Å": {"HSE06": 1.78, "DD-r²SCAN": 1.88, "HISS": 1.96, "r²SCAN": 1.55}, "longest_move_of_an_atom_Å": {"HSE06": 0.11, "DD-r²SCAN": 0.12, "HISS": 0.12, "r²SCAN": 0.1}, "part_of_each_relaxation_energy_from_ions_beyond_the_cell_eV": 0.3, "states": [{"charge": 2, "net_spin_μB": 2, "structure_in_HSE06": "One Tc lies on a 6-fold site of Ga, with 6 O at 1.84 to 2.05 Å.", "relaxation_is_a_rough_one_from_an_extended_curve_in": "r²SCAN", "relaxation_energy_eV": {"HSE06": 0.9, "DD-r²SCAN": 0.97, "HISS": 1.03, "r²SCAN": 0.74}, "phonon_energy_meV": {"HSE06": 42, "DD-r²SCAN": 41, "HISS": 41, "r²SCAN": 42}, "Huang_Rhys_factor": {"HSE06": 18.0, "DD-r²SCAN": 20.0, "HISS": 21.0, "r²SCAN": 14.0}}, {"charge": 1, "net_spin_μB": 3, "structure_in_HSE06": "One Tc lies on a 6-fold site of Ga, with 6 O at 1.97 to 2.05 Å.", "relaxation_energy_eV": {"HSE06": 1.0, "DD-r²SCAN": 1.08, "HISS": 1.13, "r²SCAN": 0.86}, "phonon_energy_meV": {"HSE06": 43, "DD-r²SCAN": 43, "HISS": 43, "r²SCAN": 44}, "Huang_Rhys_factor": {"HSE06": 20.0, "DD-r²SCAN": 22.0, "HISS": 23.0, "r²SCAN": 17.0}}], "electron_capture": {"reaction": "Tc_Ga(+2) + e⁻ → Tc_Ga(+1)", "centre": "attractive", "energy_released_eV": {"HSE06": 3.34, "DD-r²SCAN": 4.32, "HISS": 4.3, "r²SCAN": 2.72}, "Marcus's_barrier_eV": {"HSE06": 1.5, "DD-r²SCAN": "over 2.5", "HISS": 2.39, "r²SCAN": 1.14}, "emitted_light_eV": {"HSE06": 2.34, "DD-r²SCAN": 3.24, "HISS": 3.17, "r²SCAN": 1.85}, "its_width_at_0_K_eV": {"HSE06": 0.56, "DD-r²SCAN": 0.57, "HISS": 0.58, "r²SCAN": 0.53}, "absorbed_light_that_frees_the_carrier_eV": {"DD-r²SCAN": 5.29, "HISS": 5.33}, "doubts_on_the_cross_section": "In HSE06 the capture releases over three times its relaxation energy, where one vibration gives far too little, and other routes usually take over. An attractive centre often captures much faster through its hydrogen-like states.", "direct_multiphonon_cross_section_at_300_K_cm²": {"HSE06": "under 1e-24", "DD-r²SCAN": "under 1e-24", "HISS": "under 1e-24", "r²SCAN": "under 1e-24"}, "in_HSE06": {"coupling_eV_per_u½Å": 0.0004, "coupling_taken_at": "Tc_Ga(+1)", "Sommerfeld_factor_at_300_K": 15.0}}, "hole_capture": {"reaction": "Tc_Ga(+1) + h⁺ → Tc_Ga(+2)", "centre": "repulsive", "energy_released_eV": {"HSE06": 0.86, "DD-r²SCAN": 1.22, "HISS": 1.09, "r²SCAN": 0.31}, "barrier_rests_on_an_extended_curve_in": "DD-r²SCAN and HISS", "barrier_on_the_curves_eV": {"HSE06": 0.0, "DD-r²SCAN": 0.02, "HISS": 0.0, "r²SCAN": 0.07}, "Marcus's_barrier_eV": {"HSE06": 0.0, "DD-r²SCAN": 0.01, "HISS": 0.0, "r²SCAN": 0.08}, "emitted_light_eV": {"DD-r²SCAN": 0.25, "HISS": 0.06}, "absorbed_light_that_frees_the_carrier_eV": {"HSE06": 1.87, "DD-r²SCAN": 2.3, "HISS": 2.22, "r²SCAN": 1.17}, "doubts_on_the_cross_section": "A point charge overstates the repulsion of so heavy or weakly screened a carrier.", "direct_multiphonon_cross_section_at_300_K_cm²": {"HSE06": 1.5e-20, "DD-r²SCAN": 1.1e-20, "HISS": 1.7e-20, "r²SCAN": 9.1e-22}, "its_range_among_the_hybrids_in_decades": 0.2, "in_HSE06": {"coupling_eV_per_u½Å": 0.0085, "coupling_taken_at": "Tc_Ga(+2)", "Sommerfeld_factor_at_300_K": 1.4e-05, "coefficient_at_300_K_cm³_per_s": 9.4e-14, "cross_section_cm²": {"150 K": 5.9e-22, "450 K": 6.6e-20}, "its_activation_energy_near_300_K_eV": 0.1}}, "agreement_between_methods": {"the_level_lies": {"in the gap's lower half": "HSE06, DD-r²SCAN, HISS and r²SCAN"}, "the_lower_barrier_on_the_curves_is": {"the hole's": "HSE06, DD-r²SCAN, HISS and r²SCAN"}, "the_electron's_capture_is": {"inverted": "HSE06, DD-r²SCAN, HISS and r²SCAN"}, "the_hole's_capture_is": {"not inverted": "HSE06 and r²SCAN", "inverted": "DD-r²SCAN and HISS"}, "range_of_λ_among_the_hybrids_as_percent_of_its_mean": 13}, "atoms_in_HSE06": {"orbital_that_takes_the_carrier": "By Löwdin's projections at x = 0.5 and one k-point, which can make like atoms differ, it has 58% on Tc1 (mostly d), 14% on O1 (mostly p) and 10% on O2 (mostly p), and 1% on the half of the atoms that is furthest from the defect.", "bonds_and_near_distances_that_change_most_Å_from_+2_to_+1": ["Ga1–O1 2.156 → 1.987", "O1–Tc1 1.843 → 1.972", "O4–Ga2 2.208 → 2.136", "O2–Tc1 1.912 → 1.983", "Ga3–O1 1.931 → 1.862", "O4–Tc1 1.953 → 2.013"], "columns": "atom | place at x = 0, in Å from the defect's middle | move to x = 1, in Å | moments at x = 0 and 1, in μB | Bader charges likewise", "nearest_atoms": ["Tc1 | 0.00 0.00 0.00 | 0.00 -0.03 0.04 | 1.57 2.40 | 2.48 2.23", "O2 | -1.89 -0.05 -0.31 | -0.06 0.02 -0.06 | 0.04 0.09 | -1.20 -1.27", "O5 | -0.18 -1.48 1.37 | 0.02 -0.07 0.04 | 0.03 0.05 | -1.28 -1.30", "O6 | -0.18 1.49 1.39 | 0.01 0.00 0.02 | 0.05 0.04 | -1.28 -1.30", "Ga1 | -0.02 3.12 0.08 | 0.01 -0.05 -0.07 | 0.01 0.01 | 2.05 2.05", "Ga2 | 1.77 -1.60 2.14 | 0.00 0.02 -0.01 | 0.00 0.01 | 2.05 2.05", "Ga3 | -0.13 1.48 -3.06 | 0.01 0.02 0.08 | 0.01 0.01 | 1.99 1.98"]}, "curves_in_HSE06": {"columns": "x | Q in u½Å | the cell's energy in eV above its own minimum, of Tc_Ga(+2) | of Tc_Ga(+1). Brackets mark a point that the curve leaves out, as one charge's electrons are changing their state there or before it, and a dash one that wasn't obtained.", "points": ["-1.86 | -3.31 | 2.622 | (6.000)", "-1.40 | -2.49 | 1.417 | 4.235", "-0.94 | -1.67 | 0.614 | 2.718", "-0.47 | -0.83 | 0.148 | 1.539", "0.00 | 0.00 | 0.000 | 0.707", "0.25 | 0.45 | 0.040 | 0.397", "0.50 | 0.89 | 0.159 | 0.176", "0.75 | 1.34 | 0.351 | 0.044", "1.00 | 1.78 | 0.604 | 0.000", "1.45 | 2.57 | (1.181) | 0.142", "1.92 | 3.41 | – | 0.607", "2.38 | 4.24 | – | 1.413", "2.85 | 5.08 | – | 2.622"]}, "host_crystal": {"primitive_cell_Å": ["0.0000 3.0398 0.0000", "-1.3888 0.0000 5.6410", "6.1283 -1.5199 0.0022"], "supercell_matrix": [[-2, -2, -1], [-4, 1, 0], [1, -1, -2]], "nearest_image_Å": 12.6, "means_over_directions_in_r²SCAN": {"optical_permittivity": 3.78, "static_permittivity": 11.0, "mean_longitudinal_optical_phonon_meV": 80}, "masses_of_one_band_and_valley_in_HSE06": {"electron": {"density_of_states": 0.27, "harmonic_mean": 0.27}, "hole": {"density_of_states": 3.7, "harmonic_mean": 3.6}}}, "notes_on_the_results": {"notes_with_values_in_HSE06_unless_they_name_another_method": ["In HISS the carrier changes its orbital on the defect between the minima. The curves keep to one orbital, so barriers beyond that change are less sure."]}, "run_times": ["HSE06 relaxation and search for lower electronic states in our DFT code, 3 runs (170 atoms): 32 to 42 s each on one H200.", "HSE06 in our DFT code: both charges' relaxations, the points of both curves, and the searches for lower electronic states (170 atoms): 265 s on one H200.", "HSE06 relaxation of the perfect supercell, and band edges in the primitive cell, in our DFT code (170 atoms): 19 s on one H200.", "HSE06 electron–phonon couplings with the band edges in our DFT code (170 atoms): 194 s on one H200.", "DD-r²SCAN in our DFT code: both charges' relaxations, the points of both curves, and the searches for lower electronic states (170 atoms): 359 s on one H200.", "DD-r²SCAN relaxation of the perfect supercell, and band edges in the primitive cell, in our DFT code (170 atoms): 17 s on one H200.", "HISS in our DFT code: both charges' relaxations, the points of both curves, and the searches for lower electronic states (170 atoms): 339 s on one H200.", "HISS relaxation of the perfect supercell, and band edges in the primitive cell, in our DFT code (170 atoms): 51 s on one H200.", "r²SCAN in our DFT code: both charges' relaxations, the points of both curves, and the searches for lower electronic states (170 atoms): 768 s on 32 vCPUs (Intel Xeon).", "r²SCAN relaxation of the perfect supercell, and band edges in the primitive cell, in our DFT code (170 atoms): 20 s on 32 vCPUs (AMD EPYC)."]}